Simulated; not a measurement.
{"formula": "MnCr3P6Te2O24", "space_group": "P1", "property": "orbital make-up of the electronic states", "method": {"name": "r²SCAN+U (U = 1.7 eV on Mn and 1 eV on Cr), with Löwdin's projections of the states", "program": "our DFT code", "known_error": "In our tests on eleven compounds of Cr to Ni, VASP's U, which acts on other orbitals than our DFT code's, gave the d states 1 to 9 points more of the valence edge, in one made the lowest empty state another band's, and moved the d states' centre up by up to 0.4 eV and the anion's p down by up to 0.6 in the five where those were compared, while another choice of orbitals often changes a share by 10 to 60% of itself."}, "notes": ["Our DFT code projects the states on free atoms' orbitals, made orthogonal by Löwdin's method, and our own script averages over energy, so counts and shares are approximate.", "A shell's centre is the mean energy of the middle 80% of its filled states, over all its element's atoms, and its marks are the means around their 10% and 90% points. Its count includes its share of the bonds, so a formally empty shell has one too.", "What a shell has below the lowest energy that is counted, as in the 2s bands of N, O and F, is left out, so its count can be short.", "Energies are from the valence-band top, and states are counted down to −12 eV, or −17 for Te 5s. A shell may have gaps between its marks, so its centre is a mean and needn't be a level. Weight in a distant band can pull a mark far out, and the centre too.", "The U lowers the filled states of the shell that it acts on and raises the empty ones, so these figures depend on its size.", "The shares of the highest filled and the lowest empty state are means over any states that are degenerate with them. Those within 0.3 eV can differ, since a flatter band nearby can outweigh that state.", "The rest of the states lies in shells that aren't named, such as most elements' outer s, or in no orbital, as between the atoms. Most metals' empty p shells aren't projected on, so their neighbours' counts and shares take in part of that weight.", "These states are calculated without spin–orbit coupling, which would split Te 5p.", "The remaining notes are on the crystal's structure and ground state.", "In our tests on oxides, the gap in r²SCAN with a U missed measured ones by 0.5 eV on average, and was about as often too wide as too narrow.", "With spin–orbit coupling a gap in r²SCAN+U is usually too narrow, so it needn't be nearer the real one than the gap without.", "r²SCAN+U can choose the wrong magnetic order, or give one to a crystal that really has none."], "caution": "The crystal's structure or ground state is in some doubt; see the notes after the results.", "structure": {"cell": {"a": 8.463, "b": 8.495, "c": 8.665, "alpha": 61.42, "beta": 61.84, "gamma": 60.46}, "sites": [["Mn", "1a", 0, 0, 0], ["Cr", "1a", 0.2042, 0.1744, 0.4428], ["Cr", "1a", 0.4981, 0.4684, 0.5409], ["Cr", "1a", 0.7164, 0.6734, 0.9201], ["P", "1a", 0.1055, 0.7662, 0.7539], ["P", "1a", 0.3073, 0.5684, 0.2513], ["P", "1a", 0.4116, 0.0619, 0.7381], ["P", "1a", 0.5871, 0.8654, 0.2401], ["P", "1a", 0.8091, 0.3693, 0.7393], ["P", "1a", 0.8732, 0.2869, 0.2528], ["Te", "1a", 0.3494, 0.3302, 0.966], ["Te", "1a", 0.8712, 0.8406, 0.4343], ["O", "1a", 0.0148, 0.3142, 0.6121], ["O", "1a", 0.0221, 0.2787, 0.3083], ["O", "1a", 0.0541, 0.7732, 0.9415], ["O", "1a", 0.0979, 0.733, 0.248], ["O", "1a", 0.1493, 0.9335, 0.5891], ["O", "1a", 0.2588, 0.0106, 0.9119], ["O", "1a", 0.2923, 0.3979, 0.2441], ["O", "1a", 0.3025, 0.5813, 0.7459], ["O", "1a", 0.3058, 0.541, 0.4376], ["O", "1a", 0.393, 0.1049, 0.5553], ["O", "1a", 0.4083, 0.0494, 0.2398], ["O", "1a", 0.4095, 0.2511, 0.7435], ["O", "1a", 0.4619, 0.6316, 0.0848], ["O", "1a", 0.5546, 0.6981, 0.4077], ["O", "1a", 0.6127, 0.9166, 0.7381], ["O", "1a", 0.6673, 0.8347, 0.057], ["O", "1a", 0.6707, 0.3664, 0.6743], ["O", "1a", 0.6749, 0.312, 0.3901], ["O", "1a", 0.7422, 0.9082, 0.2608], ["O", "1a", 0.7519, 0.5752, 0.7343], ["O", "1a", 0.7843, 0.2345, 0.9362], ["O", "1a", 0.8751, 0.4267, 0.0603], ["O", "1a", 0.9382, 0.0723, 0.2506], ["O", "1a", 0.9618, 0.7188, 0.7378]], "relaxed_in": "r²SCAN+U (U = 1.7 eV on Mn and 1 eV on Cr)", "starting_structure": "a calculated one from the Materials Project"}, "values": {"filled_shells": {"Mn 3d": {"electrons_per_atom": 5.2, "centre_eV": -1.87, "lower_mark_eV": -5.1, "upper_mark_eV": -0.1}, "Cr 3d": {"electrons_per_atom": 4.0, "centre_eV": -2.88, "lower_mark_eV": -6.8, "upper_mark_eV": -0.8}, "P 3p": {"electrons_per_atom": 1.0, "centre_eV": -6.24, "lower_mark_eV": -7.9, "upper_mark_eV": -3.2}, "Te 5s": {"electrons_per_atom": 1.7, "centre_eV": -10.55, "lower_mark_eV": -13.4, "upper_mark_eV": -3.0}, "Te 5p": {"electrons_per_atom": 2.0, "centre_eV": -5.28, "lower_mark_eV": -9.4, "upper_mark_eV": -0.6}, "O 2p": {"electrons_per_atom": 5.0, "centre_eV": -4.2, "lower_mark_eV": -7.7, "upper_mark_eV": -1.6}}, "shares_within_0.3_eV_of_the_valence_band_top_percent": {"Mn 3d": 53, "O 2p": 39, "Cr 3d": 2, "Te 5p": 1, "P 3p": 1, "the rest": 4}, "shares_within_0.3_eV_of_the_conduction_band_bottom_percent": {"Te 5p": 72, "O 2p": 21, "Cr 3d": 3, "Mn 3d": 1, "P 3p": 1, "the rest": 3}, "shares_of_the_highest_filled_state_percent": {"Mn 3d": 53, "O 2p": 40, "Cr 3d": 1, "P 3p": 1, "Te 5p": 1, "the rest": 4}, "shares_of_the_lowest_empty_state_percent": {"Te 5p": 73, "O 2p": 21, "Cr 3d": 2, "Mn 3d": 1, "P 3p": 1, "the rest": 3}, "other_spins_edge_below_the_valence_band_top_eV": 0.39, "other_spins_edge_above_the_conduction_band_bottom_eV": 0.49, "top_and_bottom_have_opposite_spins": false}, "ground_state": {"method": "r²SCAN+U", "program": "our DFT code", "energy_above_hull_meV_per_atom": 95, "magnetic_order": "ferrimagnetic", "kind_of_order_is_decided_in_this_method": false}, "notes_on_the_results": {"notes": ["The remaining notes are on the crystal's structure and ground state.", "The crystal's relaxation began in space group R3 with 36 atoms in the primitive cell, and didn't keep that symmetry.", "The magnetic order is undecided, since the states that were compared may fill their orbitals differently.", "The ground state's band edges weren't searched for again with spin–orbit coupling, so its gap with that may be too wide."]}, "run_times": {"this_property": ["Our DFT code, r²SCAN+U single point with density of states (72 atoms, 48 k-points, 256-point k-mesh for the density of states, spin-polarised): 48 min on 16 vCPUs (AMD EPYC)."]}}